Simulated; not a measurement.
{"formula": "Cs2Th(NO3)6", "space_group": "P2_1/c", "property": "orbital make-up of the electronic states", "method": {"name": "r²SCAN, with Löwdin's projections of the states", "program": "our DFT code", "known_error": "In our tests on 61 crystals, our DFT code and VASP agreed within 0.05 eV on a centre and 1 point on a share nine times in ten, but another choice of orbitals often changes a share by 10 to 60% of itself, and typically moves a centre by 0.1 eV, or by 0.3 for an early metal's d and 0.7 for a metal's p."}, "notes": ["Our DFT code projects the states on free atoms' orbitals, made orthogonal by Löwdin's method, and our own script averages over energy, so counts and shares are approximate.", "A shell's centre is the mean energy of the middle 80% of its filled states, over all its element's atoms, and its marks are the means around their 10% and 90% points. Its count includes its share of the bonds, so a formally empty shell has one too.", "What a shell has below the lowest energy that is counted, as in the 2s bands of N, O and F, is left out, so its count can be short.", "Energies are from the valence-band top, and states are counted down to −12 eV, or −17 for Cs 5p. A shell may have gaps between its marks, so its centre is a mean and needn't be a level. Weight in a distant band can pull a mark far out, and the centre too.", "The shares of the highest filled and the lowest empty state are means over any states that are degenerate with them. Those within 0.3 eV can differ, since a flatter band nearby can outweigh that state.", "In reality the 5f states of Th are much changed by spin–orbit coupling and by correlation, which are left out, so their figures are only a rough guide.", "The rest of the states lies in shells that aren't named, such as most elements' outer s, or in no orbital, as between the atoms. Most metals' empty p shells aren't projected on, so their neighbours' counts and shares take in part of that weight.", "The empty d shell of Cs isn't projected on, so the other atoms' shares take in part of that weight.", "The d shell of Th is wide enough to take in part of the neighbours' states, so its weight in the filled states can be too high.", "The f shell of Th is empty in the free atom, so its count is mixed in from other states, and its weight in the filled states depends much on the projection.", "r²SCAN puts the empty f levels of Th too low, so their share of the lowest empty states can be too high.", "These states are calculated without spin–orbit coupling, which would split Cs 5p, Th 5f and Th 6d.", "The remaining notes are on the crystal's structure and ground state.", "The gap in r²SCAN is typically 20 to 30% too narrow, by our tests."], "values": {"filled_shells": {"Cs 5p": {"electrons_per_atom": 6.0, "centre_eV": -5.22, "lower_mark_eV": -5.6, "upper_mark_eV": -5.0}, "Th 6d": {"electrons_per_atom": 1.4, "centre_eV": -4.09, "lower_mark_eV": -8.6, "upper_mark_eV": -0.5}, "Th 5f": {"electrons_per_atom": 0.6, "centre_eV": -1.92, "lower_mark_eV": -7.3, "upper_mark_eV": 0.0}, "N 2p": {"electrons_per_atom": 1.8, "centre_eV": -7.37, "lower_mark_eV": -8.0, "upper_mark_eV": -6.8}, "O 2p": {"electrons_per_atom": 4.4, "centre_eV": -2.76, "lower_mark_eV": -7.9, "upper_mark_eV": -0.3}}, "shares_within_0.3_eV_of_the_valence_band_top_percent": {"O 2p": 95, "Th 5f": 2, "Th 6d": 1, "the rest": 1}, "shares_within_0.3_eV_of_the_conduction_band_bottom_percent": {"O 2p": 52, "N 2p": 37, "Th 5f": 6, "Th 6d": 1, "the rest": 4}, "shares_of_the_highest_filled_state_percent": {"O 2p": 95, "Th 5f": 3, "the rest": 2}, "shares_of_the_lowest_empty_state_percent": {"O 2p": 49, "N 2p": 36, "Th 5f": 11, "the rest": 4}}, "structure": {"cell": {"a": 8.278, "b": 7.236, "c": 15.675, "beta": 120.63}, "sites": [["Cs", "4e", 0.355, 0.2387, 0.3383], ["Th", "2a", 0, 0, 0], ["N", "4e", 0.115, 0.7387, 0.8913], ["N", "4e", 0.2051, 0.7467, 0.1758], ["N", "4e", 0.3353, 0.2444, 0.062], ["O", "4e", 0.0205, 0.6136, 0.3519], ["O", "4e", 0.0309, 0.7303, 0.1147], ["O", "4e", 0.1402, 0.6247, 0.8429], ["O", "4e", 0.1771, 0.7211, 0.9836], ["O", "4e", 0.2263, 0.2309, 0.5956], ["O", "4e", 0.282, 0.6078, 0.6654], ["O", "4e", 0.2955, 0.633, 0.2392], ["O", "4e", 0.3107, 0.0934, 0.0141], ["O", "4e", 0.4536, 0.1449, 0.5725]], "relaxed_in": "r²SCAN", "starting_structure": "a measured one from the Crystallography Open Database"}, "ground_state": {"method": "r²SCAN", "program": "our DFT code", "energy_above_hull_meV_per_atom": 0, "magnetic_order": "none"}, "notes_on_the_results": {"notes": ["The highest energy at which Cs 5p holds most of the states is −5.02 eV, and the next band begins 1.85 eV above that."]}, "run_times": {"this_property": ["Our DFT code, r²SCAN single point with density of states (54 atoms, 36 k-points, 280-point k-mesh for the density of states): 2.8 min on 16 vCPUs (AMD EPYC)."]}}